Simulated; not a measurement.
{"material": "amorphous In₃₁Sn₂₇Ga₂₃Zn₁₉ oxide", "nominal_atomic_percent": {"Ga": 9.06, "In": 12.2, "O": 60.63, "Sn": 10.63, "Zn": 7.48}, "how_its_cells_were_made": "The learned potential PET-MAD-S 1.6 cooled 6 melts of about 103 atoms (starting temperature 3500 to 4100 K) at 78 to 89 K/ps, with its pressure corrected to DFT's, to 45% of their starting temperature, and then to 300 K in a few ps. VASP, in r²SCAN+rVV10 without spin, then relaxed each glass's atoms and volume at 0 K. Springs kept the hot anions from pairing. So fast a quench leaves more disorder than a real glass has, and the composition may really crystallise or unmix.", "cell": "Number 2 of 6. One cell's values scatter about the glass's.", "atoms_in_the_cell": {"Ga": 10, "In": 12, "O": 62, "Sn": 11, "Zn": 7}, "structure": {"method": "A learned potential's quench, last relaxed in r²SCAN+rVV10 by our DFT code.", "cubic_cell_side_angstrom": 10.939, "positions_angstrom": {"Ga": [[3.19, 2.39, 10.73], [7.02, 5.93, 3.88], [4.95, 10.82, 4.22], [1.25, 7.42, 3.34], [9.42, 5.47, 9.15], [1.33, 1.67, 4.79], [5.59, 9.51, 10.22], [4.71, 9.33, 7.23], [3.01, 6.79, 6.63], [0.91, 3.36, 9.14]], "In": [[4.33, 7.99, 3.14], [10.42, 4.64, 3.68], [9.95, 6.67, 6.49], [6.24, 1.58, 1.4], [7.49, 7.09, 0.41], [10.74, 7.63, 10.87], [7.67, 4.06, 6.59], [8.46, 8.9, 8.68], [8.36, 10.09, 1.31], [3.84, 4.13, 7.93], [7.38, 9.19, 5.42], [0.23, 1.67, 1.27]], "O": [[10.67, 6.75, 4.46], [6.41, 10.56, 0.58], [9.99, 7.3, 8.72], [3.68, 5.68, 0.73], [7.81, 0.0, 6.56], [2.65, 3.79, 9.63], [10.55, 1.1, 5.32], [6.39, 4.77, 5.06], [10.13, 3.52, 1.95], [6.67, 2.4, 5.99], [8.11, 2.05, 0.56], [5.77, 9.11, 4.11], [2.77, 0.94, 5.55], [1.23, 6.13, 10.78], [5.18, 10.73, 6.06], [1.4, 8.56, 9.67], [5.79, 1.27, 3.4], [7.04, 8.37, 7.28], [0.96, 9.25, 3.99], [3.93, 8.79, 10.61], [2.92, 0.92, 9.65], [6.53, 7.97, 9.79], [0.71, 0.08, 7.82], [5.83, 4.8, 8.06], [9.06, 0.01, 8.99], [4.65, 7.64, 6.6], [5.65, 6.38, 2.68], [8.49, 3.94, 9.83], [1.24, 7.33, 6.76], [2.0, 2.85, 1.11], [9.0, 8.8, 10.73], [8.29, 5.76, 7.62], [1.2, 0.99, 3.11], [3.39, 6.3, 8.52], [5.5, 10.37, 8.58], [1.48, 2.66, 7.49], [2.92, 9.78, 7.61], [3.14, 4.97, 6.18], [6.84, 2.02, 8.99], [9.72, 0.37, 2.07], [3.83, 10.23, 2.91], [6.76, 3.58, 2.33], [10.89, 4.7, 8.33], [1.15, 3.53, 4.69], [8.55, 5.62, 2.76], [7.68, 8.24, 2.08], [2.52, 8.1, 2.03], [4.16, 3.9, 3.27], [10.73, 7.8, 2.02], [8.9, 9.53, 4.04], [9.98, 9.17, 6.93], [6.62, 5.14, 0.28], [9.25, 5.95, 0.09], [10.76, 2.27, 10.18], [1.29, 10.7, 0.76], [4.34, 2.08, 7.64], [9.34, 2.35, 7.56], [9.6, 4.53, 5.61], [8.01, 7.15, 4.89], [2.9, 6.89, 4.44], [1.36, 5.45, 2.85], [4.9, 2.89, 0.38]], "Sn": [[2.71, 4.81, 4.25], [1.93, 10.1, 2.5], [2.94, 7.02, 10.29], [8.42, 4.13, 1.08], [8.82, 1.94, 9.55], [9.22, 7.69, 3.3], [9.74, 0.39, 7.02], [0.95, 9.02, 7.74], [5.13, 4.66, 1.62], [2.63, 0.95, 7.56], [6.15, 1.07, 7.36]], "Zn": [[5.91, 3.02, 4.27], [1.81, 4.76, 1.05], [2.46, 10.13, 10.3], [10.81, 3.45, 6.65], [6.2, 6.69, 7.71], [6.44, 3.87, 9.62], [10.36, 10.74, 3.85]]}}, "density": {"method": "The volume that VASP's r²SCAN+rVV10 gave after the learned potential's quench.", "known_error": "It was 4% from the measured density (root mean square) in 45 oxide glasses and dense films.", "g_per_cm3": 6.13}, "thermal_conductivity": {"method": "Calculated by the harmonic theory of Allen and Feldman, in r²SCAN+rVV10 without spin, by our plane-wave PAW DFT code. That relaxed the cell's atoms again at its volume, to 0.003 eV/Å, and found its force constants by perturbation theory, at 500 eV and Γ. They were interpolated to 4×4×4 wavevectors, with the long-ranged forces of the Born charges. A mode's diffusivity sums its couplings to the others by the heat flux, and we gave that sum's delta function a Gaussian's standard deviation of 0.99 meV, which is four spacings of the lower half of the modes. The modes have Bose–Einstein statistics, and the structure is frozen at every temperature. Anharmonicity, the long free paths of sound waves, any electrons' heat and a film's interfaces are left out.", "known_error": "It usually reads low, and it failed its check on films. For about 55 bulk oxide glasses at room temperature, it gave a median 0.8 of the measured value, and 0.65 to 1.1 for eight in ten. About a quarter of those were measured as diffusivities, which we multiplied by our own heat capacities. For 19 oxide and nitride films the median was 0.8 too, but that range was 0.5 to 1.6, and it predicted the changes between one laboratory's films no better than assuming none. In–Zn and In–Ga–Zn oxides read 0.45 to 0.75, and no oxide of Hf or Zr could be checked. Other temperatures are nearly unchecked, and the cold values can be much lower still, as Si₃N₄'s was at 100 K.", "at_300_k_w_per_m_k": 0.743, "along_x_y_and_z_at_300_k_w_per_m_k": [0.73, 0.808, 0.691], "by_temperature_w_per_m_k": {"100 K": 0.422, "150 K": 0.552, "200 K": 0.64, "250 K": 0.701, "300 K": 0.743, "400 K": 0.795, "500 K": 0.823, "600 K": 0.839}}, "dielectric_response": {"method": "Perturbation theory in r²SCAN+rVV10 by our DFT code, on a shifted 2×2×2 mesh, with the ions' part from the harmonic modes at Γ. One soft mode can dominate that part in a cell.", "known_error": "These weren't themselves checked against measurements. In 356 oxide cells both constants were a median 2% above those of a method in VASP, whose static constant erred by about 25% against measured oxides. That one was 1.6 to 1.8 times too high for five of nine films with much La or Zr, and only 0.4 to 0.6 of the four highest measured constants, those of Nb₂O₅, SrTa₂O₆, LaLuO₃ and a bismuth borate.", "electronic_dielectric_constant": 4.11, "static_dielectric_constant": 14.4, "mean_born_charges_e": {"Ga": 2.93, "In": 3.29, "O": -2.06, "Sn": 3.95, "Zn": 2.17}}, "run_times": ["r²SCAN+rVV10 relaxation, perturbation theory with a field and Allen–Feldman sums in our DFT code (102 atoms): 621 s on 16 vCPUs (AMD EPYC)."]}